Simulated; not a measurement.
{"formula": "SrMgZn2Al2", "space_group": "P-3m1", "property": "optical response and colour of a metal", "method": {"name": "r²SCAN", "program": "dft", "known_error": "In our tests on 21 metals, its reflectance near 633 nm missed the measured one by 4 percentage points in the median, but by 19 to 28 in copper, TiN and AuAl₂, and in an earlier test by 38 in VN."}, "notes": ["The spectrum is that of independent particles, without local fields or spin–orbit coupling. The free electrons' damping isn't calculated, but taken as 0.1 eV. The transitions between bands are smeared by 0.1 eV, and their lifetimes, which would smooth peaks and dips, are left out.", "A reflectance is a flat surface's at normal incidence, and the colour is that of its mirror reflection in daylight. They and ε are means over polarisations. The film is free-standing and has that mean ε, and the sunlight is AM1.5G. The sphere is far smaller than the wavelength, and a value for a range is a mean over photon energy.", "The lowest plasmon is taken as the first energy at which ε₁ rises through zero with an ε₂ under 2, or under 5 if that zero is sharp. The strongest peak of energy loss can lie far higher. Over 8 eV ε₁ often grazes zero, so the plasmon can be many eV wide, and another zero could have counted. Its energy hasn't been tested against measurement."], "values": {"unscreened_plasma_energy_of_free_electrons_eV": 5.05, "least_unscreened_plasma_energy_over_polarisations_eV": 4.53, "polarisation_of_plasmon_and_onset": "across c", "lowest_plasmon_eV": 12.01, "interband_onset_eV": null, "reflectance_percent": {"450 nm": 68, "550 nm": 66, "633 nm": 64, "650 nm": 64}, "permittivity_at_633_nm": {"ε1": -4.7, "ε2": 35}, "interband_ε2": {"0.5 eV": 47, "0.75 eV": 27, "1 eV": 14, "1.25 eV": 11, "1.5 eV": 24, "2 eV": 33, "3 eV": 12, "5 eV": 4.6}, "plasmonic_quality_−ε1/ε2_at_633_nm": 0.13, "colour_CIELAB": {"L*": 85, "a*": -1, "b*": -2, "C*": 2}, "sunlight_absorbed_by_an_opaque_piece_percent": 37, "daylight_through_a_10_nm_film_percent": 14, "width_of_hyperbolic_range_eV": 0.0, "absorption_of_a_small_sphere_in_water_um2_per_um3": {"400 to 700 nm": 11, "700 to 1350 nm": 5.3}, "mean_interband_ε2_from_800_to_2500_nm": 23}, "structure": {"cell": {"a": 4.438, "c": 7.491}, "sites": [["Sr", "1a", 0, 0, 0], ["Mg", "1b", 0, 0, 0.5], ["Zn", "2d", "1/3", "2/3", 0.3029], ["Al", "2d", "1/3", "2/3", 0.697]], "relaxed_in": "r²SCAN", "starting_structure": "a calculated one from the Alexandria database"}, "ground_state": {"method": "r²SCAN", "program": "dft", "energy_above_hull_meV_per_atom": 62, "magnetic_order": "none"}, "notes_on_the_results": {"notes": ["The free electrons' plasma energy is 5.05 eV (5.3 across c and 4.5 along c). The plasmon is given for light polarised across c, where the crystal conducts best. That polarisation's ε₁ first rises through zero at 1.25 eV, but with an ε₂ of 15 that is too damped to count as a plasmon. The lowest zero that is sharp, or has little loss, is the plasmon at 12.01 eV.", "Up to 8 eV, the mean ε₂ of the transitions between bands has local peaks of 49 at 0.5 eV and 39 at 1.8 eV. For light polarised across c, the ε₂ of the transitions between bands is already over 1 at 0.3 eV, the lowest energy that is looked at, so no onset is given. A clear window, in which it stays under 1 just above the plasmon, is looked for only where the plasmon lies under 5 eV.", "At 633 nm, by axis, ε is −6.7 + 40i across c and −0.71 + 24i along c. Depending on the polarisation, it reflects 67% across c and 57% along c, a contrast of 10 points.", "Between 0.5 and 5 eV, a small sphere of it in water absorbs with its most prominent peak at 1.01 eV, where its cross-section for each volume is 7.4 μm² per μm³ and ε is −2.1 + 6.7i for the polarisation that absorbs most. By 5 eV that cross-section has risen further, to 111. The sphere's plasmon needs ε₁ near −3.5 and a small ε₂.", "From 1.05 eV to 1.25 eV, ε₁ is negative for one polarisation and positive for another, and that is the widest of several such stretches. But to count as hyperbolic it has to be larger in size than ε₂ in both, and no such range is 0.05 eV wide. Within that stretch it comes nearest at 1.12 eV, where ε is −9.9 + 17i across c and 4.0 + 7.0i along c."]}, "run_times": {"this_property": ["r²SCAN single point with independent-particle optics (6 atoms, 576 k-points, 69 bands, k·p interpolation between the k-points): 70 s on 4 vCPUs (AMD EPYC)."]}}